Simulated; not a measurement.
{"material": "amorphous Sr₀.₈Zr₀.₂O₀.₈₇N₀.₂₂ on Si₃Ge", "family": "amorphous insulators on silicon, germanium and other cubic channels", "design": {"channel": "Si3Ge", "host": "Sr", "guest": "Zr", "share": 0.2, "nitrogen": 0.2}, "what": "one cell of amorphous Sr₀.₈Zr₀.₂O₀.₈₇N₀.₂₂", "formula": "Sr37Zr9N10O40", "method": "Quenched from the melt with the learned potential PET-MAD, which also gave the vibrations, and relaxed with its cell in r²SCAN (our DFT code). The gap with vibrations is from one snapshot, so its difference from the gap at rest is noisy. A gap is at Γ. It passes over one filled level for every 20 anions, and up to as many empty ones that are spread over fewer than ten atoms. The optical permittivity is from r²SCAN in VASP.", "check_against_measurements": {"summary": "This method failed its check, against internal photoemission from one group on 12 channels and photoemission from seven groups on silicon. Between channels, a change in the insulator's conduction edge over the channel's valence edge was 0.68 eV off (root mean square), where 0.5 was allowed and predicting no change gives 0.70. A change of insulator was 0.69 eV off for electrons, against 0.64, and 0.87 for holes, against 0.92. Without silica, both were about twice as far off as predicting no change. Against internal photoemission, the conduction edges of insulators other than silica lay 0.5 eV too low on silicon, on average, and 0.5 eV too high on germanium. Barriers for holes were 0.7 eV too high on average, and Al₂O₃'s and HfO₂'s on silicon 0.9 to 2.3 eV too high. Nine of the alloy channels weren't compared, SiGe among them. The channel's gap, which the barrier for electrons subtracts, is unchecked, as are the density, the permittivity and the bonds.", "properties": {}}, "caveats": ["By our own rule, a cell is partly crystallised if its cations' strongest Bragg peak is over half a perfect crystal's. Glassy ones have 0.15 to 0.4 of it, and some lie between.", "The hybrid's gaps of these glasses can miss those of real films by about 2 eV either way. Silica's is 9.9 eV against a measured 8.9 (Afanas'ev and Stesmans, 2000)."], "quench_ps": 13.8, "partly_crystallised": false, "gap_ev": {"r2scan": 1.661, "hse06": 2.375, "dielectric_dependent_pbe0": 3.193, "dielectric_dependent_pbe0_with_vibrations": 2.949}, "cations": {"Sr": {"anions_around": 5.162, "median_bond_angstrom": 2.532}, "Zr": {"anions_around": 4.889, "median_bond_angstrom": 2.086}}, "largest_force_left_ev_angstrom": 0.02, "structure_from_learned_potential": {"lattice_angstrom": [[12.305, 0.0, 0.0], [0.0, 12.305, 0.0], [0.0, 0.0, 12.305]], "sites_fractional": [["Sr", 0.4209, 0.8593, 0.8251], ["O", 0.0902, 0.9929, 0.0544], ["Sr", 0.4372, 0.2533, 0.9592], ["O", 0.7916, 0.2382, 0.9756], ["O", 0.2381, 0.5875, 0.4567], ["O", 0.5153, 0.0305, 0.6501], ["Sr", 0.1991, 0.501, 0.2908], ["Sr", 0.6538, 0.0529, 0.9407], ["Sr", 0.0946, 0.357, 0.7824], ["Sr", 0.8768, 0.8599, 0.2712], ["Sr", 0.5671, 0.2282, 0.6443], ["Sr", 0.915, 0.0646, 0.033], ["Sr", 0.9339, 0.593, 0.8075], ["O", 0.493, 0.3699, 0.7866], ["O", 0.0098, 0.0011, 0.3333], ["Zr", 0.9358, 0.3282, 0.9888], ["Sr", 0.674, 0.363, 0.3832], ["Zr", 0.864, 0.7589, 0.5839], ["Sr", 0.6707, 0.8096, 0.0323], ["Zr", 0.6052, 0.713, 0.2989], ["O", 0.1336, 0.0839, 0.5614], ["N", 0.2695, 0.4961, 0.7916], ["O", 0.5167, 0.3257, 0.2737], ["O", 0.8542, 0.43, 0.1055], ["Sr", 0.1606, 0.2734, 0.5094], ["N", 0.5368, 0.6791, 0.1487], ["Sr", 0.1666, 0.8398, 0.9802], ["Sr", 0.9914, 0.5844, 0.0961], ["O", 0.6754, 0.8608, 0.3091], ["Sr", 0.3713, 0.2391, 0.3575], ["O", 0.8321, 0.0329, 0.8496], ["N", 0.5148, 0.6799, 0.7105], ["Zr", 0.8505, 0.5871, 0.3285], ["N", 0.9967, 0.2111, 0.8795], ["O", 0.8606, 0.4461, 0.4193], ["Sr", 0.6204, 0.5782, 0.5449], ["Zr", 0.2197, 0.5726, 0.939], ["O", 0.7633, 0.9653, 0.1023], ["N", 0.2785, 0.519, 0.0917], ["Sr", 0.9434, 0.0731, 0.5052], ["Sr", 0.5078, 0.8611, 0.551], ["O", 0.551, 0.1282, 0.0867], ["Zr", 0.6621, 0.7231, 0.7605], ["O", 0.0058, 0.7, 0.6559], ["Sr", 0.111, 0.8813, 0.6722], ["O", 0.3547, 0.2787, 0.5662], ["O", 0.0489, 0.3981, 0.5985], ["Sr", 0.1282, 0.102, 0.209], ["O", 0.7854, 0.6267, 0.6769], ["O", 0.7008, 0.8105, 0.6128], ["Sr", 0.7241, 0.9888, 0.6887], ["N", 0.8873, 0.7091, 0.4303], ["O", 0.0132, 0.535, 0.2807], ["N", 0.3304, 0.7019, 0.9324], ["O", 0.5673, 0.4197, 0.0204], ["O", 0.4998, 0.7066, 0.4218], ["O", 0.0092, 0.2438, 0.1137], ["Sr", 0.3099, 0.6491, 0.6366], ["O", 0.0799, 0.6688, 0.9385], ["O", 0.9116, 0.9135, 0.6046], ["O", 0.3088, 0.066, 0.3105], ["N", 0.2875, 0.2367, 0.7986], ["Sr", 0.4762, 0.5552, 0.876], ["O", 0.8422, 0.1803, 0.6386], ["Sr", 0.6809, 0.3865, 0.8548], ["Sr", 0.3852, 0.0232, 0.1358], ["Sr", 0.3157, 0.0739, 0.661], ["N", 0.2926, 0.8444, 0.556], ["Sr", 0.1903, 0.9659, 0.4203], ["Sr", 0.4658, 0.4811, 0.1763], ["O", 0.6901, 0.6337, 0.9037], ["Sr", 0.9361, 0.3283, 0.2742], ["O", 0.1802, 0.3085, 0.3095], ["Sr", 0.6654, 0.047, 0.2431], ["Sr", 0.3165, 0.743, 0.3756], ["Zr", 0.8493, 0.1849, 0.8046], ["O", 0.7696, 0.2134, 0.2889], ["Sr", 0.8487, 0.3819, 0.6065], ["N", 0.6802, 0.5672, 0.3215], ["Zr", 0.347, 0.3592, 0.7198], ["O", 0.639, 0.8671, 0.8387], ["O", 0.2873, 0.175, 0.0605], ["O", 0.8743, 0.3955, 0.8169], ["O", 0.2342, 0.9446, 0.8174], ["Sr", 0.1874, 0.3328, 0.0936], ["O", 0.6519, 0.3892, 0.5729], ["O", 0.0656, 0.441, 0.9665], ["O", 0.2957, 0.82, 0.1793], ["Sr", 0.1703, 0.1076, 0.9112], ["Sr", 0.0492, 0.5691, 0.5058], ["Sr", 0.6684, 0.2803, 0.1293], ["O", 0.839, 0.6817, 0.1772], ["Zr", 0.3974, 0.7458, 0.0806], ["O", 0.4728, 0.8782, 0.0196], ["O", 0.6717, 0.1961, 0.8004], ["Sr", 0.7064, 0.556, 0.0888]]}, "structure_after_r2scan": {"lattice_angstrom": [[12.183, -0.157, -0.216], [-0.157, 12.499, 0.117], [-0.216, 0.117, 12.218]], "sites_fractional": [["Sr", 0.4205, 0.8562, 0.8219], ["O", 0.0944, 0.9933, 0.0557], ["Sr", 0.4337, 0.2574, 0.9616], ["O", 0.7884, 0.2383, 0.9745], ["O", 0.2399, 0.5835, 0.4646], ["O", 0.5151, 0.0313, 0.6379], ["Sr", 0.2044, 0.4924, 0.3013], ["Sr", 0.6484, 0.0543, 0.939], ["Sr", 0.0921, 0.3638, 0.7867], ["Sr", 0.8798, 0.8582, 0.27], ["Sr", 0.5584, 0.2307, 0.6391], ["Sr", 0.9182, 0.0669, 0.0345], ["Sr", 0.9189, 0.5972, 0.8171], ["O", 0.491, 0.3722, 0.7832], ["O", 0.0083, 0.002, 0.333], ["Zr", 0.9337, 0.3293, 0.99], ["Sr", 0.6758, 0.3649, 0.3825], ["Zr", 0.8613, 0.757, 0.5831], ["Sr", 0.6756, 0.8125, 0.0291], ["Zr", 0.6076, 0.7127, 0.2967], ["O", 0.1386, 0.0768, 0.5604], ["N", 0.2704, 0.4917, 0.8023], ["O", 0.5139, 0.329, 0.2702], ["O", 0.8536, 0.4291, 0.1045], ["Sr", 0.1589, 0.2668, 0.5121], ["N", 0.543, 0.6816, 0.1412], ["Sr", 0.166, 0.8403, 0.9829], ["Sr", 0.9973, 0.5823, 0.1016], ["O", 0.679, 0.8593, 0.3034], ["Sr", 0.3721, 0.2361, 0.3569], ["O", 0.8286, 0.0342, 0.852], ["N", 0.5125, 0.6768, 0.7097], ["Zr", 0.8514, 0.5881, 0.3292], ["N", 0.9959, 0.2148, 0.8839], ["O", 0.8624, 0.448, 0.4207], ["Sr", 0.6137, 0.5732, 0.5455], ["Zr", 0.2183, 0.5731, 0.945], ["O", 0.7648, 0.9688, 0.1011], ["N", 0.2755, 0.5226, 0.101], ["Sr", 0.9448, 0.0684, 0.5065], ["Sr", 0.5018, 0.8583, 0.5474], ["O", 0.5508, 0.1301, 0.0849], ["Zr", 0.6621, 0.7268, 0.757], ["O", 0.0013, 0.6969, 0.6596], ["Sr", 0.1142, 0.8738, 0.6706], ["O", 0.354, 0.2824, 0.5652], ["O", 0.0548, 0.3934, 0.5963], ["Sr", 0.1291, 0.106, 0.2103], ["O", 0.7767, 0.6293, 0.6726], ["O", 0.6982, 0.8139, 0.6102], ["Sr", 0.7213, 0.9894, 0.685], ["N", 0.8873, 0.7096, 0.4294], ["O", 0.0183, 0.5353, 0.2892], ["N", 0.3315, 0.7025, 0.9309], ["O", 0.5687, 0.4233, 0.0174], ["O", 0.4973, 0.7063, 0.4134], ["O", 0.0068, 0.2462, 0.1185], ["Sr", 0.3057, 0.6471, 0.644], ["O", 0.0802, 0.6686, 0.9422], ["O", 0.9146, 0.909, 0.6042], ["O", 0.312, 0.0631, 0.3097], ["N", 0.2878, 0.2343, 0.7965], ["Sr", 0.473, 0.554, 0.8755], ["O", 0.8479, 0.1774, 0.6382], ["Sr", 0.6799, 0.3817, 0.851], ["Sr", 0.382, 0.0234, 0.1338], ["Sr", 0.3161, 0.0734, 0.6657], ["N", 0.2884, 0.8362, 0.5553], ["Sr", 0.1918, 0.9631, 0.4203], ["Sr", 0.4703, 0.4867, 0.1744], ["O", 0.7135, 0.6454, 0.9021], ["Sr", 0.9376, 0.3319, 0.2773], ["O", 0.1797, 0.3014, 0.3119], ["Sr", 0.6716, 0.0462, 0.2409], ["Sr", 0.3087, 0.7382, 0.3743], ["Zr", 0.8472, 0.1835, 0.805], ["O", 0.7684, 0.2169, 0.2932], ["Sr", 0.8515, 0.3763, 0.6063], ["N", 0.6791, 0.5666, 0.3192], ["Zr", 0.3418, 0.3601, 0.7184], ["O", 0.6346, 0.868, 0.8337], ["O", 0.2849, 0.1785, 0.0624], ["O", 0.8738, 0.3986, 0.8158], ["O", 0.2367, 0.9463, 0.8189], ["Sr", 0.1884, 0.3341, 0.0956], ["O", 0.6532, 0.3873, 0.5726], ["O", 0.0649, 0.4427, 0.9708], ["O", 0.296, 0.8176, 0.1756], ["Sr", 0.1684, 0.1081, 0.9074], ["Sr", 0.0486, 0.5676, 0.5103], ["Sr", 0.6699, 0.2834, 0.1287], ["O", 0.8472, 0.6808, 0.1773], ["Zr", 0.4007, 0.7505, 0.0787], ["O", 0.474, 0.8839, 0.018], ["O", 0.6696, 0.1957, 0.7944], ["Sr", 0.7103, 0.5601, 0.0842]]}, "run_times": ["r²SCAN and HSE06 on the channel's crystal in our DFT code (8 atoms): 120 s on 16 vCPUs (Intel Xeon).", "melt, quench and vibrations of the glass with PET-MAD, 6 runs (96 atoms): 698 to 1,568 s each on 4 vCPUs (AMD EPYC, Intel Xeon).", "r²SCAN relaxation of the glass in our DFT code, with no result: 223 s on 16 vCPUs (AMD EPYC).", "r²SCAN relaxation of the glass in our DFT code, 5 runs (96 atoms): 232 to 1,030 s each on 16 vCPUs (AMD EPYC, Intel Xeon).", "levels of the glass in our DFT code, once with HSE06 and twice with dielectric-dependent PBE0, 5 runs (96 atoms): 337 to 606 s each on 16 vCPUs (AMD EPYC, Intel Xeon).", "melt and quench of the insulator on the channel with PET-MAD, 10 runs (218 atoms): 404 to 1,554 s each on 16 vCPUs (AMD EPYC, Intel Xeon).", "r²SCAN relaxation of the stack in our DFT code, 10 runs (218 atoms): 232 to 1,118 s each on 16 vCPUs (AMD EPYC, Intel Xeon)."]}